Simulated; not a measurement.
{"series": "Capture at the levels of Mn_Al in α-Al₂O₃", "what_changes": "the charge", "about": "These values are gathered from the members' own records, and the series may have further members that aren't given here. A pair of members is compared in the methods that have both. The methods disagree on it if two put it in opposite orders, each by more than any stated margin, and it's otherwise too close to tell if one is within that margin. Signs are counted likewise. A percentage is null where the mean size is within the margin. Agreement between methods doesn't show that they're right.", "quantities": [{"quantity": "the level above the valence band, in eV", "methods_and_checks": ["DFT, in supercells of 120 to 224 sites, with the screened hybrid HSE06, r²SCAN with 1/ε∞ of exact exchange (DD-r²SCAN), the middle-range hybrid HISS and plain r²SCAN. Each has its own band edges and its own curves, along the line between the two charges' minima. A small v is a vacancy. HSE06's levels passed their lab check, missing 55 measured ones, mostly in Si, Ge and GaN, by 0.13 eV on average (10% of the gap), while HISS's and r²SCAN's failed it. HSE06's differences within a host missed by 0.14 eV, nearly their own mean size, its only three in oxides were about 0.4 eV too shallow, and no gate oxide or silicon nitride was checked."], "members": [{"member": "(+1/0)", "note": "Its own record has further notes.", "HSE06": 2.67, "DD-r²SCAN": 3.22, "HISS": 2.87, "r²SCAN": 2.48}, {"member": "(0/-1)", "note": "Its own record has further notes.", "HSE06": 3.86, "DD-r²SCAN": 4.55, "HISS": 4.23, "r²SCAN": 3.42}], "agreement": {"margin": 0.03, "all methods": {"on_each_member's_sign": {"agree": 2, "disagree": 0}, "on_each_pair's_order": {"disagree": 0}}, "DD-r²SCAN against HSE06": {"on_each_member's_sign": {"agree": 2, "disagree": 0}, "on_each_pair's_order": {"disagree": 0}, "mean_difference": 0.62, "mean_absolute_difference_as_percent_of_the_mean_size": 19.0, "mean_absolute_difference_in_changes_between_members_as_percent_of_their_mean_size": 11.8}, "HISS against HSE06": {"on_each_member's_sign": {"agree": 2, "disagree": 0}, "on_each_pair's_order": {"disagree": 0}, "mean_difference": 0.285, "mean_absolute_difference_as_percent_of_the_mean_size": 8.7, "mean_absolute_difference_in_changes_between_members_as_percent_of_their_mean_size": 14.3}, "r²SCAN against HSE06": {"on_each_member's_sign": {"agree": 2, "disagree": 0}, "on_each_pair's_order": {"disagree": 0}, "mean_difference": -0.315, "mean_absolute_difference_as_percent_of_the_mean_size": 9.6, "mean_absolute_difference_in_changes_between_members_as_percent_of_their_mean_size": 21.0}}}, {"quantity": "the mean of the two charges' relaxation energies, in eV", "methods_and_checks": ["DFT, in supercells of 120 to 224 sites, with the screened hybrid HSE06, r²SCAN with 1/ε∞ of exact exchange (DD-r²SCAN), the middle-range hybrid HISS and plain r²SCAN. Each has its own band edges and its own curves, along the line between the two charges' minima. A small v is a vacancy. These missed their lab check: 20 in HSE06, mostly in GaN, were too large by 0.17 eV on average (53% of their mean), as an offset and not a factor, though changes within a host were good to 28%."], "members": [{"member": "(+1/0)", "note": "Its own record has further notes.", "HSE06": 1.46, "DD-r²SCAN": 1.54, "HISS": 1.56, "r²SCAN": 1.37}, {"member": "(0/-1)", "note": "Its own record has further notes.", "HSE06": 1.65, "DD-r²SCAN": 1.74, "HISS": 1.78, "r²SCAN": 1.53}], "agreement": {"margin": 0.03, "all methods": {"on_each_member's_sign": {"agree": 2, "disagree": 0}, "on_each_pair's_order": {"disagree": 0}}, "DD-r²SCAN against HSE06": {"on_each_member's_sign": {"agree": 2, "disagree": 0}, "on_each_pair's_order": {"disagree": 0}, "mean_difference": 0.085, "mean_absolute_difference_as_percent_of_the_mean_size": 5.5, "mean_absolute_difference_in_changes_between_members_as_percent_of_their_mean_size": 5.3}, "HISS against HSE06": {"on_each_member's_sign": {"agree": 2, "disagree": 0}, "on_each_pair's_order": {"disagree": 0}, "mean_difference": 0.115, "mean_absolute_difference_as_percent_of_the_mean_size": 7.4, "mean_absolute_difference_in_changes_between_members_as_percent_of_their_mean_size": 15.8}, "r²SCAN against HSE06": {"on_each_member's_sign": {"agree": 2, "disagree": 0}, "on_each_pair's_order": {"disagree": 0}, "mean_difference": -0.105, "mean_absolute_difference_as_percent_of_the_mean_size": 6.8, "mean_absolute_difference_in_changes_between_members_as_percent_of_their_mean_size": 15.8}}}, {"quantity": "the classical barrier to capturing an electron, in eV, where the level is in the gap and the curves give one under 2.5", "methods_and_checks": ["DFT, in supercells of 120 to 224 sites, with the screened hybrid HSE06, r²SCAN with 1/ε∞ of exact exchange (DD-r²SCAN), the middle-range hybrid HISS and plain r²SCAN. Each has its own band edges and its own curves, along the line between the two charges' minima. A small v is a vacancy. These missed their lab check: half of 16 in HSE06 were 0.12 to 2.3 eV where the measured activation energy is under 0.09, so a high one doesn't show that the real capture is slow."], "members": [{"member": "(+1/0)", "note": "Its own record has further notes. HSE06's is over 2.5. r²SCAN's rests on an extended curve."}, {"member": "(0/-1)", "note": "Its own record has further notes."}]}, {"quantity": "the classical barrier to capturing a hole, in eV, where the level is in the gap and the curves give one under 2.5", "methods_and_checks": ["DFT, in supercells of 120 to 224 sites, with the screened hybrid HSE06, r²SCAN with 1/ε∞ of exact exchange (DD-r²SCAN), the middle-range hybrid HISS and plain r²SCAN. Each has its own band edges and its own curves, along the line between the two charges' minima. A small v is a vacancy. These missed their lab check: half of 16 in HSE06 were 0.12 to 2.3 eV where the measured activation energy is under 0.09, so a high one doesn't show that the real capture is slow."], "members": [{"member": "(+1/0)", "note": "Its own record has further notes."}, {"member": "(0/-1)", "note": "Its own record has further notes. HSE06's, DD-r²SCAN's, HISS's and r²SCAN's rest on an extended curve."}]}]}